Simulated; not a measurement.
{"formula": "WPd4Cu", "space_group": "Pmmm", "property": "electric field gradients and quadrupole couplings", "method": {"name": "r²SCAN", "program": "our DFT code", "known_error": "In our tests on 74 crystals, 83 quadrupole couplings of various elements lay typically 10% from the measured ones, and within 25% four times in five, though small ones can be far off."}, "notes": ["The gradients are for atoms at rest. Vzz is the tensor's principal value of largest size. A coupling is the size of eQVzz/h, for the isotope's tabulated quadrupole moment Q (Stone, IAEA, INDC(NDS)-0833, 2021). A site's number counts its element's sites in the structure's order.", "Spin–orbit coupling is left out, which can move the gradients at and beside W. In our tests it moved some heavy elements' by next to nothing, and Bi's in Bi₂Se₃ by over half.", "We haven't compared a gradient at W with measurement, so the known error doesn't cover it."], "caution": "Some of these results are doubtful; see the notes after them.", "structure": {"cell": {"a": 2.746, "b": 3.921, "c": 8.044}, "sites": [["W", "1a", 0, 0, 0], ["Pd", "2q", 0, 0, 0.3338], ["Pd", "2t", 0.5, 0.5, 0.1667], ["Cu", "1h", 0.5, 0.5, 0.5]], "relaxed_in": "r²SCAN", "starting_structure": "a calculated one from the Alexandria database"}, "values": {"sites": {"W": {"Vzz_1e21_V_per_m2": 8.67, "asymmetry": 0.48}, "Pd1": {"Vzz_1e21_V_per_m2": 7.22, "asymmetry": 0.35, "isotope": "105Pd", "quadrupole_coupling_size_MHz": 115, "highest_NQR_line_MHz": 33.8}, "Pd2": {"Vzz_1e21_V_per_m2": 3.63, "asymmetry": 0.37, "isotope": "105Pd", "quadrupole_coupling_size_MHz": 57.9, "highest_NQR_line_MHz": 16.9}, "Cu": {"Vzz_1e21_V_per_m2": 0.85, "asymmetry": 0.8, "Vzz_axis": "along a (towards a neighbouring Cu)", "isotope": "63Cu", "quadrupole_coupling_size_MHz": 4.51, "highest_NQR_line_MHz": 2.49}}}, "ground_state": {"method": "r²SCAN", "program": "our DFT code", "energy_above_hull_meV_per_atom": 43, "magnetic_order": "none"}, "notes_on_the_results": {"notes": ["By Löwdin's projections, Cu's d orbitals hold 9.77 electrons, and dxy + dx²−y² − (dxz + dyz)/2 − dz² is −0.02, with z along the axis of Vzz. These counts move charge from anions to cations, so they compare only between sites with like neighbours, and to about 0.03 electron. A positive imbalance makes Vzz more positive, but uneven p orbitals, which aren't counted, often outweigh it.", "The gradient at Pd1 and Pd2 is what is left of large parts that cancel. In our repeats of gradients over 0.3 × 10²¹ V/m² that passed our other checks, our DFT code's and VASP's sizes differed by over a quarter at 3 of 36 sites of Pd and 12 of 55 of Pt.", "At W, Pd1 and Pd2, a coarser mesh of k-points may change the gradient by up to a quarter, or by 0.04 × 10²¹ V/m² where it is small."]}, "run_times": {"this_property": ["Our DFT code, r²SCAN single point with electric field gradients (6 atoms, 4,410 k-points): 25 s on 16 vCPUs (AMD EPYC).", "Our DFT code, r²SCAN single point with electric field gradients (6 atoms, 2,160 k-points): 45 s on 4 vCPUs (AMD EPYC).", "Our DFT code, r²SCAN single point (6 atoms, 1,050 k-points): 36 s on 4 vCPUs (AMD EPYC).", "Together these used 12 vCPU-minutes."]}}